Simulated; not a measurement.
{"formula": "Y2SiSe", "space_group": "C2/c", "property": "relaxed structure and formation energy", "method": {"name": "r²SCAN", "program": "dft", "known_error": "On compounds other than oxides and halides in our tests, it missed measured formation enthalpies by 0.06 eV per atom and volumes by 1.6% on average. Its competing phases and elements may have used any of our builds. Put on one zero, their energies agreed within 0.13 meV per atom in nine of ten, but about one magnetic run in fifty ended in another state."}, "notes": ["A learned potential took the relaxation's first steps, and DFT finished it. No distortion of lower symmetry was looked for, except any that an order of spins or orbitals brings, so the crystal may be unstable against one.", "The hull is built from a list of measured and predicted phases of these elements, in the same method. Most of those were relaxed by a learned potential and then loosely by DFT, which in a few left the potential's cell as it was.", "In our tests the cohesive energies of 22 transition metals missed by 0.4 eV per atom on average, and a compound carries its elements' errors in proportion.", "The states at the Fermi level are averaged over about 0.1 eV.", "A label such as Y1 counts that element's sites, in the structure's order.", "The formation energy is relative to hcp Y (ferromagnetic in r²SCAN, unlike the real metal; the moments lower that metal by about 40 meV per Y atom), diamond Si and trigonal Se."], "values": {"formation_energy_eV_per_atom": -1.522, "energy_above_hull_meV_per_atom": 19, "cohesive_energy_eV_per_atom": 5.38, "band_gap_eV": 0.0, "states_at_fermi_level_per_eV_per_atom": 0.14, "unenhanced_sommerfeld_coefficient_mJ_per_K2_per_mol_of_atoms": 0.32, "density_g_per_cm3": 4.77, "volume_Å3_per_atom": 24.8, "magnetic_order": "none", "dimensions_of_bonding": 3, "is_polar": false, "nearest_neighbours_Å": {"Y–Si": 2.86, "Y–Se": 2.94}, "neighbours": {"Y1": "3 Si (1 at 2.86, 1 at 2.88 and 1 at 2.89 Å) and 3 Se (2 at 2.95 and 1 at 2.99 Å)", "Y2": "3 Si (1 at 2.86 and 2 at 2.88 Å) and 3 Se (1 at 2.94, 1 at 2.95 and 1 at 2.98 Å)", "Si1": "6 Y (2 at 2.86 and 4 at 2.88 Å) [octahedron]", "Si2": "6 Y (2 at 2.86, 2 at 2.88 and 2 at 2.89 Å) [octahedron, angles 86 to 93°]", "Se1": "6 Y (4 at 2.95 and 2 at 2.99 Å) [SeY₆ octahedron, angles 87 to 94°]", "Se2": "6 Y (2 at 2.94, 2 at 2.95 and 2 at 2.98 Å) [SeY₆ octahedron]"}, "shortest_distances_of_other_pairs_Å": {"Y–Y": 3.95}, "lowest_mixture_of_other_formulas": [{"formula": "Y3SiSe2", "space_group": "Immm", "share_of_atoms": 0.75, "formation_energy_eV_per_atom": -1.754, "structure_is_by_analogy": true}, {"formula": "YSi", "space_group": "Cmcm", "share_of_atoms": 0.25, "formation_energy_eV_per_atom": -0.9, "structure_is_from": "the Materials Project"}], "energy_above_that_mixture_meV_per_atom": 19}, "structure": {"cell": {"a": 8.258, "b": 16.439, "c": 7.126, "beta": 124.86}, "sites": [["Y", "8f", 0.2338, 0.0627, 0.2395], ["Y", "8f", 0.2449, 0.1877, 0.7398], ["Si", "4e", 0, 0.1903, 0.25], ["Si", "4e", 0, 0.9347, 0.25], ["Se", "4e", 0, 0.4401, 0.25], ["Se", "4e", 0, 0.6848, 0.25]], "relaxed_in": "r²SCAN", "before_relaxation": {"source": "a calculated one from the Alexandria database", "space_group": "C2/c", "cell": {"a": 8.256, "b": 16.416, "c": 7.12, "beta": 124.87}, "sites": [["Y", "8f", 0.2349, 0.0627, 0.2406], ["Y", "8f", 0.2455, 0.1877, 0.7411], ["Si", "4e", 0, 0.1903, 0.25], ["Si", "4e", 0, 0.9347, 0.25], ["Se", "4e", 0, 0.4401, 0.25], ["Se", "4e", 0, 0.6848, 0.25]]}}, "notes_on_the_results": {"notes": ["Through its 3 Se, Y1 shares edges with 3 Y, and corners with 9 Y (Y–Se–Y 87 to 178°). Through its 3 Se, Y2 shares edges with 2 Y, and corners with 11 Y (Y–Se–Y 87 to 178°). That count leaves out Si.", "Another structure of this formula, one from Alexandria in space group I4_1/amd, lies 7 meV per atom below the crystal. That structure has a formation energy of −1.528 eV per atom and 24.7 Å³ per atom, and is listed with 8 atoms in its primitive cell. On its own mesh of k-points, that structure's gap is zero in r²SCAN.", "No lower state came from starting with parallel spins.", "It has no gap, as the valence and conduction bands overlap, by at least 0.46 eV."]}, "run_times": {"relaxation_and_ground_state": ["The learned potential PET-MAD, first guess at the structure, which DFT may not use (16 atoms): 16 s on 4 vCPUs (AMD EPYC).", "r²SCAN single point (16 atoms, 36 k-points, spin-polarised): 34 s on 4 vCPUs (Intel Xeon).", "r²SCAN single point, 4 runs (16 atoms): from 8 s to 25 s (both of those: 90 k-points, spin-polarised, light settings) on 16 vCPUs, summing to 55 s.", "r²SCAN relaxation (16 atoms, 120 k-points, 6 steps): 26 s on 16 vCPUs (Intel Xeon).", "r²SCAN single point with band energies, 3 runs (16 atoms, 120 k-points): from 14 s (bands at 40 k-points) to 37 s (bands at 180 k-points) on 16 vCPUs (Intel Xeon), summing to 73 s.", "Together these used 44 vCPU-minutes."]}}